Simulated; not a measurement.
{"material": "Cmcm Fe₃Al₂Si₄(010) on P-3m1 SiTe₂(01-11)", "family": "joints between two conductors", "design": {"substrate": "SiTe2", "film": "Fe3Al2Si4", "fit": 1}, "method": "One abrupt interface between two stoichiometric slabs in vacuum, at 0 K, with the film strained to the substrate. Indices are on the axes of each space group's standard setting. Each crystal was relaxed beforehand in r²SCAN+rVV10 in VASP. The learned potential PET-MAD ranked its faces and endings, and with D3 chose the arrangement, and but for magnetic metals and some other magnets set the film's thinning and inner displacements and each slab's far face, which DFT holds as they are. r²SCAN+rVV10 in our DFT code (PAW, 480 eV, dipole correction) relaxed up to 6 Å on each side of the interface, and the same atoms of each slab alone, for up to three pairs of endings. The values are those of the pair with the highest work of separation less the cost of its two cuts, which is the potential's less what the bare slabs gain in DFT.", "check_against_measurements": {"summary": "The works were compared with published values for 30 pairs. The 6 pairs of solid elements, whose values rest on estimated surface energies, were 0.27 J/m² off (root mean square), but the 24 of a metal on a carbide, nitride or boride, mostly measured as liquid drops and then raised by 28% (the median by which the solid metals' calculated surface energies exceed their liquids' measured surface tensions), were 1.3 J/m² too high on average, and their differences hardly beat predicting none (1.15 against 1.26 J/m²). The work functions of 41 faces, nearly all of elements, were 0.31 eV off, and 0.11 eV too low on average. Works between other compounds, and the distance, are unchecked. About a fifth of the library was added after this comparison: most of its magnets, ordered alloys and semimetals, every crystal of over 24 atoms, and those with Pr, Nd or a noble gas.", "properties": {"work of separation": {"bar": "missed, with an error in a change of 1.18 J/m², against a bar of 0.45 and 1.44 for predicting no change", "least_change_taken_as_resolved": "1.45 J/m²"}, "contact potential": {"bar": "missed, with an error in a change of 0.41 eV, against a bar of 0.30 and 0.82 for predicting no change", "least_change_taken_as_resolved": "0.45 eV"}}}, "warnings": ["Nothing tests how far the two crystals would react in time, or whether this interface could be grown. Other faces, endings or oxygen contents can give very different values."], "caution": "Some of these results are doubtful; see the notes after them.", "substrate": {"formula": "SiTe2", "space_group": "P-3m1", "lattice_lengths_A": [3.786, 3.786, 6.783], "face": "(01-11)", "cells_in_the_ending": 1, "outer_planes_before_relaxing": "SiTe, Te at 0.6 Å, SiTe at 3.1 Å", "on_the_relaxed_bare_face": "each element's outermost atom lies at a depth of 0.0 Å for Te and 1.2 Å for Si", "bare_work_function_eV": 4.89}, "film": {"formula": "Fe3Al2Si4", "space_group": "Cmcm", "lattice_lengths_A": [3.621, 12.104, 9.961], "face": "(010)", "cells_in_the_ending": 1, "outer_planes_before_relaxing": "Al₂, Fe₃ at 1.1 Å, Si₂ at 1.5 Å, Si₂ at 2.3 Å", "on_the_relaxed_bare_face": "each element's outermost atom lies at a depth of 0.0 Å for Al, 1.0 Å for Fe and 1.3 Å for Si", "note": "The lattice lengths are the unstrained crystal's, and the bare levels the strained film's.", "bare_work_function_eV": 3.97}, "fit": "4 cells of Fe₃Al₂Si₄(010) on 5 of SiTe₂(01-11), with [201] along [5-1-4-3], in 142.6 Å² and 204 atoms; the film is strained by +4.0% and −5.0% in the plane and −0.4% along its normal", "values": {"work_of_separation_J_per_m2": 1.98, "shortest_distance_across_A": 2.27, "contact_potential_eV": -0.92}, "standard_errors": {}, "definitions": {"work_of_separation_J_per_m2": "The energy to part the interface into two relaxed slabs, with the film still strained.", "shortest_distance_across_A": "The shortest distance between an atom of the substrate and one of the film.", "contact_potential_eV": "The film's work function less the substrate's, on the bare faces that join."}, "search": ["the learned potential PET-MAD, with D3's dispersion, relaxed 30 placings of 3 pairs of endings, and has a work of separation of 2.09 J/m² for this one", "SiTe₂ ends, before relaxing and in one cell of its face, in SiTe, Te at 0.6 Å, SiTe at 3.1 Å", "Fe₃Al₂Si₄ ends, before relaxing and in one cell of its face, in Al₂, Fe₃ at 1.1 Å, Si₂ at 1.5 Å, Si₂ at 2.3 Å"], "other_endings": ["in the same DFT with Fe₃Al₂Si₄ ending in Al₂Si, Fe₃ at 1.2 Å, Si₂ at 1.6 Å, Si₂ at 2.5 Å, which ranks 0.53 J/m² behind: contact potential −0.80 eV and work of separation 1.34 J/m², with a bare work function of 4.09 eV for Fe₃Al₂Si₄ and Al–Si nearest across (its joined cell's furthest atom, of Te, moved 1.41 Å; less sure, for a rearranged joined cell and a rearranged bare slab)", "in the same DFT with Fe₃Al₂Si₄ ending in Si, Al₂Si at 1.2 Å, Fe₃ at 2.4 Å, Si₂ at 2.7 Å, which ranks 0.67 J/m² behind: contact potential +0.28 eV and work of separation 1.34 J/m², with a bare work function of 5.17 eV for Fe₃Al₂Si₄ and Si–Si nearest across (its joined cell's furthest atom, of Si, moved 1.96 Å; less sure, for a rearranged joined cell, a rearranged bare slab and the start of a reaction or of mixing)"], "bonding": "shortest distance across 2.27 Å (Fe–Si, the film's atom first); contacts within 1.17 times their covalent radii and 0.7 Å of both atoms' shortest: Fe–Si 4.2 per nm² at 2.27–2.77 Å, Si–Si 2.8 per nm² at 2.44–2.58 Å, Fe–Te 8.4 per nm² at 2.44–2.82 Å, Al–Si 2.1 per nm² at 2.48–2.58 Å, Al–Te 9.1 per nm² at 2.63–2.88 Å, Si–Te 0.7 per nm² at 2.71 Å", "structure": {"cell_A": [[-9.465, -7.534, 0.0], [9.465, -7.534, 0.0], [0.0, 0.0, 38.4]], "symbols": "Te Si Te Te Si Te Te Si Te Te Si Te Te Si Te Te Si Te Te Si Te Te Si Te Te Si Te Te Si Te Te Si Te Te Si Te Te Si Te Te Si Te Te Si Te Te Si Te Te Si Te Te Si Te Te Si Te Te Si Te Si Si Al Al Fe Fe Fe Si Si Si Si Si Si Fe Fe Fe Al Al Si Si Al Al Fe Fe Fe Si Si Si Si Si Si Fe Fe Fe Al Al Si Si Al Al Fe Fe Fe Si Si Si Si Si Si Fe Fe Fe Al Al Si Si Al Al Fe Fe Fe Si Si Si Si Si Si Fe Fe Fe Al Al Si Si Al Al Fe Fe Fe Si Si Si Si Si Si Fe Fe Fe Al Al Si Si Al Al Fe Fe Fe Si Si Si Si Si Si Fe Fe Fe Al Al Si Si Al Al Fe Fe Fe Si Si Si Si Si Si Fe Fe Fe Al Al Si Si Al Al Fe Fe Fe Si Si Si Si Si Si Fe Fe Fe Al Al", "substrate_atoms": 60, "positions_from_the_learned_potential_A": [[6.91, -8.92, 7.36], [5.02, -10.19, 8.45], [-1.34, -5.07, 8.3], [5.62, -10.14, 10.92], [-1.77, -4.71, 11.04], [-3.72, -6.58, 11.28], [-1.93, -4.4, 13.91], [-3.82, -6.27, 13.85], [4.63, -7.57, 15.33], [-4.14, -5.88, 16.88], [-5.67, -6.37, 18.98], [-1.85, -2.84, 17.68], [1.23, -1.39, 7.36], [-0.66, -2.66, 8.45], [2.45, -5.07, 8.3], [-0.06, -2.6, 10.92], [2.02, -4.71, 11.04], [0.07, -6.58, 11.28], [1.9, -4.34, 14.04], [-0.02, -6.24, 13.94], [-0.02, -0.9, 14.7], [-0.69, -6.49, 17.63], [-3.07, -8.55, 16.77], [-6.7, -8.96, 18.26], [3.12, -8.92, 7.36], [1.24, -10.19, 8.45], [-5.12, -5.07, 8.3], [1.83, -10.14, 10.92], [-5.56, -4.71, 11.04], [-7.5, -6.58, 11.28], [3.81, -11.56, 13.71], [-7.35, -5.88, 13.71], [2.02, -8.57, 15.76], [1.62, -13.01, 17.58], [-9.28, -7.64, 17.07], [3.36, -10.35, 18.77], [-4.45, -8.92, 7.36], [3.13, -2.66, 8.45], [6.24, -5.07, 8.3], [-5.74, -10.14, 10.92], [5.8, -4.71, 11.04], [3.86, -6.58, 11.28], [-3.76, -11.55, 13.59], [3.93, -5.8, 13.71], [-5.97, -7.79, 14.56], [2.56, -4.36, 18.24], [1.72, -7.61, 18.09], [-4.42, -10.73, 16.54], [-0.66, -8.92, 7.36], [-2.55, -10.19, 8.45], [0.56, -12.61, 8.3], [-1.96, -10.14, 10.92], [0.12, -12.24, 11.04], [7.64, -6.58, 11.28], [-0.02, -12.08, 14.11], [7.65, -6.48, 13.94], [-2.19, -8.36, 14.39], [7.25, -6.5, 17.72], [3.68, -6.83, 19.08], [-0.98, -10.34, 17.58], [3.07, -6.64, 31.04], [-1.67, -6.64, 29.9], [4.48, -4.76, 29.93], [1.66, -4.75, 29.92], [3.06, -6.64, 28.75], [-0.5, -4.75, 28.69], [-2.83, -4.76, 28.7], [0.79, -6.63, 28.4], [5.33, -6.64, 28.41], [-1.67, -2.87, 27.57], [3.07, -4.75, 27.48], [0.61, -4.75, 26.69], [-3.94, -4.76, 26.7], [1.89, -6.63, 26.33], [4.24, -6.64, 26.33], [-1.67, -4.76, 26.28], [-3.01, -6.66, 25.27], [-0.33, -6.62, 25.27], [3.07, -4.75, 25.09], [-1.66, -4.75, 24.01], [-5.07, -10.4, 23.8], [1.76, -2.87, 23.84], [3.07, -4.75, 22.8], [-0.51, -2.87, 22.83], [-2.82, -2.87, 22.81], [0.75, -4.76, 22.52], [5.31, -4.74, 22.37], [-1.69, -4.78, 21.65], [3.03, -6.66, 21.41], [0.61, -6.62, 20.8], [-3.88, -6.59, 20.76], [1.84, -4.75, 20.54], [4.18, -4.84, 20.3], [-1.65, -2.88, 20.37], [-3.12, -4.79, 19.19], [-0.26, -4.65, 19.43], [3.07, -2.87, 31.04], [-1.67, -2.87, 29.9], [-4.98, -8.52, 29.93], [-7.81, -8.52, 29.92], [3.06, -2.87, 28.75], [-0.5, -0.98, 28.69], [6.64, -8.53, 28.7], [0.79, -2.87, 28.4], [-4.13, -10.41, 28.41], [7.8, -6.64, 27.57], [-6.4, -8.52, 27.48], [0.61, -0.98, 26.69], [5.52, -8.53, 26.7], [1.89, -2.86, 26.33], [-5.23, -10.41, 26.33], [7.8, -8.52, 26.28], [-3.01, -2.89, 25.27], [-0.33, -2.85, 25.27], [-6.4, -8.52, 25.09], [7.79, -8.52, 24.02], [-5.07, -6.65, 23.83], [-7.72, -6.61, 23.84], [-6.38, -8.51, 22.8], [-0.51, -14.15, 22.79], [6.63, -6.62, 22.77], [0.77, -0.98, 22.52], [-4.14, -8.51, 22.38], [7.81, -8.53, 21.66], [3.08, -2.87, 21.29], [0.61, -2.84, 20.86], [5.59, -10.43, 20.81], [-7.6, -8.54, 20.53], [-5.26, -8.37, 20.32], [7.81, -6.7, 20.32], [6.39, -8.54, 19.33], [-0.23, -1.03, 19.31], [-6.4, -6.64, 31.04], [7.8, -6.64, 29.9], [-4.98, -4.76, 29.93], [1.66, -12.29, 29.92], [-6.4, -6.64, 28.75], [-0.5, -12.28, 28.69], [-2.83, -12.29, 28.7], [0.79, -14.17, 28.4], [-4.13, -6.64, 28.41], [-1.67, -10.41, 27.57], [3.07, -12.29, 27.48], [0.61, -12.28, 26.69], [5.52, -4.76, 26.7], [-7.57, -6.63, 26.33], [-5.23, -6.64, 26.33], [-1.67, -12.29, 26.28], [6.46, -6.66, 25.27], [-0.33, -14.15, 25.27], [3.07, -12.29, 25.09], [-1.65, -12.29, 23.98], [4.39, -10.39, 23.84], [1.73, -10.42, 23.82], [3.04, -12.29, 22.79], [-0.51, -10.41, 22.72], [-2.86, -10.4, 22.68], [0.78, -12.3, 22.39], [-4.13, -4.75, 22.47], [-1.73, -12.29, 21.58], [-6.44, -6.62, 21.38], [0.59, -14.22, 20.76], [5.58, -6.59, 20.74], [1.87, -12.32, 20.31], [-5.21, -4.7, 20.46], [-1.69, -10.43, 20.2], [-3.43, -11.9, 18.81], [-0.4, -12.37, 19.33], [3.07, -10.41, 31.04], [-1.67, -10.4, 29.9], [4.48, -8.52, 29.93], [1.66, -8.52, 29.92], [3.06, -10.4, 28.75], [-0.5, -8.52, 28.69], [-2.83, -8.53, 28.7], [0.79, -10.4, 28.4], [5.33, -10.41, 28.41], [-1.67, -6.64, 27.57], [3.07, -8.52, 27.48], [0.61, -8.51, 26.69], [-3.94, -8.53, 26.7], [1.89, -10.4, 26.33], [4.24, -10.41, 26.33], [-1.67, -8.52, 26.28], [-3.01, -10.42, 25.27], [-0.33, -10.39, 25.27], [3.07, -8.52, 25.09], [-1.66, -8.53, 23.99], [4.4, -6.62, 23.82], [1.74, -6.66, 23.83], [3.06, -8.52, 22.78], [-0.51, -6.67, 22.78], [-2.83, -6.64, 22.76], [0.79, -8.54, 22.39], [5.35, -8.51, 22.44], [-1.69, -8.54, 21.61], [3.04, -10.4, 21.44], [0.59, -10.46, 20.71], [-3.99, -10.36, 20.64], [1.88, -8.54, 20.28], [4.3, -8.56, 20.42], [-1.62, -6.63, 20.24], [-3.09, -8.45, 19.22], [-0.31, -8.55, 19.39]], "relaxed_positions_A": [[6.91, -8.92, 7.36], [5.02, -10.19, 8.45], [-1.34, -5.07, 8.3], [5.62, -10.14, 10.92], [-1.77, -4.71, 11.04], [-3.72, -6.58, 11.28], [-1.85, -4.3, 13.9], [-3.76, -6.24, 13.89], [4.64, -7.78, 15.27], [-4.12, -5.59, 16.92], [-5.62, -6.29, 18.91], [-1.6, -2.83, 17.65], [1.23, -1.39, 7.36], [-0.66, -2.66, 8.45], [2.45, -5.07, 8.3], [-0.06, -2.6, 10.92], [2.02, -4.71, 11.04], [0.07, -6.58, 11.28], [1.93, -4.48, 14.18], [-0.07, -6.17, 13.89], [0.19, -0.81, 14.58], [-0.72, -6.48, 17.62], [-3.04, -8.94, 16.7], [-6.59, -8.86, 18.29], [3.12, -8.92, 7.36], [1.24, -10.19, 8.45], [-5.12, -5.07, 8.3], [1.83, -10.14, 10.92], [-5.56, -4.71, 11.04], [-7.5, -6.58, 11.28], [3.81, -11.75, 13.72], [-7.35, -6.23, 13.83], [2.03, -8.65, 15.77], [1.61, -12.98, 17.38], [-9.21, -7.63, 16.99], [3.32, -10.37, 18.78], [-4.45, -8.92, 7.36], [3.13, -2.66, 8.45], [6.24, -5.07, 8.3], [-5.74, -10.14, 10.92], [5.8, -4.71, 11.04], [3.86, -6.58, 11.28], [-3.7, -11.63, 13.58], [3.97, -5.9, 13.74], [-5.59, -8.03, 14.52], [2.63, -4.28, 18.27], [1.74, -7.6, 18.08], [-4.19, -11.21, 16.64], [-0.66, -8.92, 7.36], [-2.55, -10.19, 8.45], [0.56, -12.61, 8.3], [-1.96, -10.14, 10.92], [0.12, -12.24, 11.04], [7.64, -6.58, 11.28], [0.06, -12.05, 13.96], [7.67, -6.37, 13.94], [-2.08, -8.33, 14.42], [7.31, -6.63, 17.59], [3.7, -6.76, 19.06], [-0.85, -10.26, 17.52], [3.09, -6.58, 31.09], [-1.65, -6.58, 29.95], [4.5, -4.7, 29.99], [1.68, -4.7, 29.97], [3.09, -6.58, 28.81], [-0.48, -4.69, 28.75], [-2.81, -4.7, 28.75], [0.81, -6.58, 28.45], [5.36, -6.59, 28.46], [-1.65, -2.82, 27.63], [3.09, -4.7, 27.53], [0.63, -4.69, 26.75], [-3.92, -4.71, 26.75], [1.92, -6.58, 26.38], [4.26, -6.59, 26.38], [-1.65, -4.7, 26.34], [-2.99, -6.6, 25.33], [-0.31, -6.56, 25.33], [3.09, -4.7, 25.14], [-1.64, -4.69, 24.05], [-5.05, -10.35, 23.82], [1.78, -2.81, 23.87], [3.09, -4.7, 22.81], [-0.48, -2.8, 22.85], [-2.81, -2.82, 22.83], [0.78, -4.69, 22.53], [5.33, -4.7, 22.37], [-1.66, -4.7, 21.64], [3.06, -6.61, 21.41], [0.62, -6.56, 20.82], [-3.84, -6.54, 20.76], [1.87, -4.7, 20.55], [4.2, -4.82, 20.31], [-1.61, -2.8, 20.37], [-3.09, -4.7, 19.19], [-0.22, -4.6, 19.4], [3.09, -2.82, 31.09], [-1.65, -2.82, 29.95], [-4.96, -8.47, 29.99], [-7.79, -8.46, 29.97], [3.09, -2.81, 28.81], [-0.48, -0.93, 28.75], [6.66, -8.47, 28.75], [0.81, -2.81, 28.45], [-4.11, -10.35, 28.46], [7.82, -6.58, 27.63], [-6.38, -8.47, 27.53], [0.63, -0.92, 26.75], [5.55, -8.47, 26.75], [1.92, -2.81, 26.38], [-5.21, -10.35, 26.38], [7.82, -8.47, 26.34], [-2.99, -2.84, 25.33], [-0.31, -2.8, 25.33], [-6.37, -8.47, 25.14], [7.82, -8.47, 24.05], [-5.05, -6.6, 23.86], [-7.7, -6.57, 23.87], [-6.36, -8.44, 22.8], [-0.49, -14.1, 22.8], [6.65, -6.57, 22.77], [0.79, -0.91, 22.51], [-4.12, -8.45, 22.39], [7.83, -8.44, 21.64], [3.13, -2.81, 21.3], [0.64, -2.79, 20.87], [5.61, -10.37, 20.8], [-7.55, -8.48, 20.56], [-5.23, -8.32, 20.34], [7.84, -6.59, 20.26], [6.44, -8.53, 19.28], [-0.13, -0.96, 19.28], [-6.38, -6.58, 31.09], [7.82, -6.58, 29.95], [-4.96, -4.7, 29.99], [1.68, -12.23, 29.97], [-6.38, -6.58, 28.81], [-0.48, -12.23, 28.75], [-2.81, -12.24, 28.75], [0.81, -14.11, 28.45], [-4.11, -6.59, 28.46], [-1.65, -10.35, 27.63], [3.09, -12.23, 27.53], [0.63, -12.22, 26.75], [5.55, -4.71, 26.75], [-7.55, -6.58, 26.38], [-5.21, -6.59, 26.38], [-1.65, -12.23, 26.34], [6.48, -6.6, 25.33], [-0.31, -14.1, 25.33], [3.09, -12.23, 25.14], [-1.64, -12.23, 24.02], [4.42, -10.34, 23.88], [1.76, -10.35, 23.86], [3.08, -12.25, 22.82], [-0.5, -10.34, 22.76], [-2.84, -10.35, 22.69], [0.8, -12.23, 22.44], [-4.1, -4.7, 22.48], [-1.69, -12.24, 21.59], [-6.41, -6.55, 21.34], [0.62, -14.13, 20.78], [5.61, -6.58, 20.73], [1.93, -12.18, 20.43], [-5.2, -4.66, 20.48], [-1.65, -10.39, 20.19], [-3.18, -12.1, 19.08], [-0.25, -12.32, 19.28], [3.09, -10.35, 31.09], [-1.65, -10.35, 29.95], [4.5, -8.47, 29.99], [1.68, -8.46, 29.97], [3.09, -10.35, 28.81], [-0.48, -8.46, 28.75], [-2.81, -8.47, 28.75], [0.81, -10.34, 28.45], [5.36, -10.35, 28.46], [-1.65, -6.58, 27.63], [3.09, -8.47, 27.53], [0.63, -8.46, 26.75], [-3.92, -8.47, 26.75], [1.92, -10.34, 26.38], [4.26, -10.35, 26.38], [-1.65, -8.47, 26.34], [-2.99, -10.37, 25.33], [-0.31, -10.33, 25.33], [3.09, -8.47, 25.14], [-1.64, -8.47, 24.03], [4.42, -6.56, 23.85], [1.76, -6.6, 23.87], [3.08, -8.47, 22.79], [-0.49, -6.61, 22.81], [-2.8, -6.58, 22.78], [0.82, -8.48, 22.41], [5.37, -8.46, 22.44], [-1.69, -8.49, 21.61], [3.1, -10.34, 21.49], [0.6, -10.39, 20.74], [-3.94, -10.3, 20.62], [1.91, -8.48, 20.3], [4.31, -8.5, 20.4], [-1.6, -6.58, 20.24], [-3.12, -8.35, 19.12], [-0.3, -8.49, 19.4]], "largest_force_eV_per_A": 0.078}, "notes_on_the_results": {"warnings": ["The joined cell has rearranged, moving an atom of Si in SiTe₂ by 3.0 Å, and another search could end elsewhere.", "The crystals have begun to react or mix, and the values include that. These atoms have lost at least half of their shortest bonds to their own crystal, and are bonded to the other: 1 Te of SiTe₂ (from Si to Fe), 2 Te of SiTe₂ (from Si to Al) and 1 Si of SiTe₂ (from Te to Fe).", "Alone, the slab of SiTe₂ has rearranged, moving an atom of Te by 1.8 Å. Its bare levels are that slab's, and the work is measured against it.", "In the joined cell, through much of the slab of SiTe₂, some distances between neighbours have changed by about 0.5 Å beyond any strain, so it may no longer have the structure that is named."]}, "run_times": ["structure search with the learned potential PET-MAD and D3 (204 atoms): 652 s on 16 vCPUs (AMD EPYC).", "r²SCAN+rVV10 relaxation of a slab in our DFT code, 7 runs (60 to 204 atoms): 119 to 1,917 s each on 16 vCPUs (Intel Xeon).", "r²SCAN+rVV10 single point of a slab in our DFT code (204 atoms): 364 s on 60 vCPUs (Intel Xeon).", "r²SCAN+rVV10 single point of a slab in our DFT code, 6 runs (60 to 204 atoms): 101 to 709 s each on 16 vCPUs (Intel Xeon)."]}